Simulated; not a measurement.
{"layers_of": "CH3O", "formula": "CH3O", "series": "Only the coverage changes.", "face": "Mo₃Si(110)", "about": "Part of a network of reactions for the thermal atomic layer deposition of Mo3Si on itself. The slab was cut from the crystal at rev-vdW-DF2's lattice (a = 4.891 Å), and is 6.7 Å thick, with its lowest 44% of atoms held and Si outermost. In rev-vdW-DF2 it had the lowest surface energy of 15 endings of 5 low-index faces that aren't polar, each in its smallest cell, at chemical potentials midway between those of the film's equilibria with its two neighbouring solids. In rev-vdW-DF2's tests of this slab with Cl, CO and an adatom, a finer k-mesh than the energies' moved an energy of adsorption by up to 0.008 eV (0.5%), a wider cell (where the site was the same) by 0.005 eV (0.3%), and more held layers by 0.05 eV (3.1%), where the percentages are of those energies' mean size.", "method": "Plane-wave PAW DFT in our DFT code. rev-vdW-DF2 made the structures and vibrations, from starts that learned potentials proposed, and r²SCAN+rVV10, optB88-vdW and RPBE are single points on those structures. optB88-vdW is close kin to rev-vdW-DF2, so their agreement shows little. RPBE has no dispersion, so it binds large fragments too weakly, to the slab and to each other. A star marks what is adsorbed. Energies are electronic, with no zero-point energy unless they say so. PET-MAD ran with D3 dispersion. The slab is Mo48Si24, with its lowest 32 atoms held, in a cell of 1.35 nm² by 25 Å, with a dipole correction. Its k-mesh is 2×2 shifted for structures and 3×3 shifted for energies, which are extrapolated from a Gaussian smearing of 0.2 eV. Each energy had a search for lower electronic states. rev-vdW-DF2's also tested for a magnet, and the other methods have spin only where it found one. Each layer is the lowest that was found with every copy whole and touching the slab, and with no atom of the slab over about 1.8 Å from its site. It has to repeat with the cell, so an order that doesn't fit is missed. Copies may not come within bonding distance, of about 1.25 single bonds, except by metal, Si or B atoms, or as bare P. Nothing here tests a layer against breaking up, or against a compound of the film.", "known_errors": ["Against 9 binding energies of H, O and small molecules on Ru, Rh and Ir, derived from measurements, the mean absolute error was 0.33 eV (29% of the mean size) in rev-vdW-DF2, 0.49 (43%) in r²SCAN+rVV10, 0.33 (29%) in optB88-vdW and 0.29 (25%) in RPBE. In rev-vdW-DF2, all of them were too strong. RPBE's error is mostly that of NH₃ and two alkanes, which it binds too weakly or not at all. In rev-vdW-DF2, 7 differences between them of over 0.2 eV (0.61 on average) were 25% off, and 100% had the right sign. So rev-vdW-DF2 missed our pass mark (0.2 eV and 25%, with differences under 50% off and 85% right in sign). Trends between faces are barely tested. No measured case had a halogen, a precursor or a large ligand, or was on Mo or a compound.", "Against the 7 densest layers seen in vacuum on Ru and Rh, the mean absolute error was 0.10 of a layer (17% of the mean size) in rev-vdW-DF2, 0.14 (23%) in r²SCAN+rVV10, 0.10 (17%) in optB88-vdW and 0.08 (14%) in RPBE. Ours end where one more molecule binds by under 30 kT, partly at assumed temperatures, and Cl's and Br's were 56% and 31% too dense in rev-vdW-DF2, though slow sticking may limit the measured ones. Against 2 measured falls of binding with coverage on Ru, the mean absolute error was 0.18 eV (41% of the mean size) in rev-vdW-DF2, 0.15 (34%) in r²SCAN+rVV10, 0.18 (40%) in optB88-vdW and 0.07 (16%) in RPBE. So rev-vdW-DF2 met our pass mark (20% in the layers, and 0.2 eV and 50% in the falls). No measured case was of a large ligand, or on Mo or a compound.", "For 42 random fragments and faces, a search twice as long from another seed differed by 0.010 eV a copy on average over 216 counts (4% of their mean change with coverage), and 0.24 at worst, where no atom of the slab had moved by over 0.8 Å. Where one had, it was 0.037 eV a copy on average over 69 counts (11% of their mean change with coverage), and 0.23 at worst.", "In 54 random cases with no spin in the narrower cells, VASP's r²SCAN+rVV10 gave the changes in a copy's mean energy with coverage within 0.011 eV of this program's on average (2.4% of their mean size), and 0.05 eV at worst."], "search": "At each count the learned potential PET-MAD began 48 to 112 relaxations, of ordered and random arrangements and of changes to the lowest. Another learned potential also ranked the lowest, with short anneals. DFT relaxed up to 5 of each count, and a lower one may exist.", "reaction": "CH4(g) + H2O(g) → CH3O* + 1.5 H2(g)", "how_to_read": "A further copy's energy is the mean for those added since the row before. Structures have z from the clean slab's highest atom, and leave out H. Distances between copies leave out H. Only the last listed copy vibrates, with everything else still, and it needn't be a typical one.", "clean_face_in_rev-vdW-DF2": {"sides_Å": [[11.98, 0.0], [-3.99, 11.3]], "repeats_of_its_smallest_cell": 4, "work_function_eV": 4.7, "highest_atoms_Å": "Mo 9.42 0.62 -2.37; Mo 5.43 3.44 -2.37; Mo -2.56 9.09 -2.37; Mo 1.44 6.27 -2.37; Mo 6.55 0.79 -2.37; Mo 2.56 3.61 -2.37; Mo 6.55 9.26 -2.37; Mo -1.44 6.44 -2.37; Mo 3.99 7.77 -1.53; Mo 0.00 10.59 -1.53; Mo 7.99 4.94 -1.53; Mo 0.00 2.12 -1.53; Mo 2.00 9.18 -1.52; Mo 2.00 0.71 -1.53; Mo 5.99 6.35 -1.53; Mo 9.98 3.53 -1.53; Mo 4.45 10.52 -0.58; Mo 4.45 2.05 -0.58; Mo 8.44 7.70 -0.58; Mo 0.45 4.88 -0.58; Mo 7.53 2.18 -0.58; Mo 3.54 5.01 -0.58; Mo 7.53 10.66 -0.58; Mo -0.45 7.83 -0.58; Si 6.04 0.06 0.00; Si 2.04 2.89 0.00; Si 6.04 8.54 0.00; Si -1.95 5.71 0.00; Si 1.95 7.00 0.00; Si -2.04 9.82 0.00; Si 5.94 4.17 0.00; Si 9.94 1.35 0.00"}, "layers": [{"copies": 1, "per_nm²": 0.7, "each_further_copy_eV": {"rev-vdW-DF2": 0.21, "r²SCAN+rVV10": 0.29, "optB88-vdW": 0.1, "RPBE": 0.79, "range": "0.69 eV, 199% of their mean size (0.19 eV without RPBE)", "signs": "agree"}, "in_rev-vdW-DF2": {"copies_by_their_bonds": {"O to 1 Si": 1}, "bonds_to_the_slab_Å": {"O–Si": "1.68"}, "mean_bader_charge_e": -0.8, "work_function_eV": 4.63, "largest_move_of_a_slab_atom_Å": 0.16, "the_last_copy's_wavenumbers_cm-1": "45 76 101 129 242 520 1031 1126 1144 1413 1430 1431 2886 2940 3011", "structure_Å": "C 6.87 5.42 2.48; O 6.12 4.42 1.81"}}, {"copies": 4, "per_nm²": 3.0, "each_further_copy_eV": {"rev-vdW-DF2": 0.24, "r²SCAN+rVV10": 0.29, "optB88-vdW": 0.13, "RPBE": 0.95, "range": "0.82 eV, 204% of their mean size (0.16 eV without RPBE)", "signs": "agree"}, "mean_of_all_copies_eV": {"rev-vdW-DF2": 0.23, "r²SCAN+rVV10": 0.29, "optB88-vdW": 0.12, "RPBE": 0.91}, "in_rev-vdW-DF2": {"copies_by_their_bonds": {"O to 1 Mo and 1 Si": 2, "O to 1 Si": 2}, "bonds_to_the_slab_Å": {"O–Mo": "2.28", "O–Si": "1.68 to 1.76"}, "to_the_nearest_other_copy_Å": "2.89 to 3.36", "mean_bader_charge_e": -0.8, "work_function_eV": 3.97, "largest_move_of_a_slab_atom_Å": 0.16, "the_last_copy_is_bonded": "O to 1 Si", "the_last_copy's_wavenumbers_cm-1": "81 98 113 127 247 514 1030 1135 1150 1415 1434 1438 2850 2958 3001", "structure_Å": "C 2.87 9.96 2.31; O 3.10 10.86 1.21; C 9.09 2.75 2.31; O 8.87 1.85 1.21; C -2.33 9.28 2.80; O -1.58 9.94 1.78; C 1.19 1.68 2.53; O 1.76 2.77 1.81"}}, {"copies": 8, "per_nm²": 5.9, "each_further_copy_eV": {"rev-vdW-DF2": 0.21, "r²SCAN+rVV10": 0.23, "optB88-vdW": 0.07, "RPBE": 1.05, "range": "0.98 eV, 251% of their mean size (0.16 eV without RPBE)", "signs": "agree"}, "mean_of_all_copies_eV": {"rev-vdW-DF2": 0.22, "r²SCAN+rVV10": 0.26, "optB88-vdW": 0.09, "RPBE": 0.98}, "in_rev-vdW-DF2": {"copies_by_their_bonds": {"O to 1 Mo and 1 Si": 4, "O to 1 Si": 4}, "bonds_to_the_slab_Å": {"O–Mo": "2.20 to 2.31", "O–Si": "1.69 to 1.77"}, "to_the_nearest_other_copy_Å": "2.67 to 3.36", "mean_bader_charge_e": -0.8, "work_function_eV": 3.63, "largest_move_of_a_slab_atom_Å": 0.23, "the_last_copy_is_bonded": "O to 1 Mo and 1 Si", "the_last_copy's_wavenumbers_cm-1": "128 165 175 230 333 428 984 1120 1146 1403 1423 1440 2924 2999 3013", "structure_Å": "C 3.43 6.34 2.43; O 2.83 6.07 1.15; C 0.24 3.25 2.26; O 1.07 3.77 1.20; C 8.61 6.07 2.49; O 9.66 5.39 1.81; C 2.86 10.44 2.60; O 1.82 11.01 1.83; C -1.44 10.78 2.77; O -2.07 9.88 1.86; C 6.42 9.05 2.77; O 5.81 8.24 1.77; C 0.37 7.33 2.48; O 0.84 7.86 1.23; C 3.70 2.69 2.47; O 3.20 2.14 1.24"}}, {"copies": 10, "per_nm²": 7.4, "each_further_copy_eV": {"rev-vdW-DF2": 0.31, "r²SCAN+rVV10": 0.34, "optB88-vdW": 0.15, "RPBE": 1.14, "range": "0.99 eV, 204% of their mean size (0.19 eV without RPBE)", "signs": "agree"}, "mean_of_all_copies_eV": {"rev-vdW-DF2": 0.23, "r²SCAN+rVV10": 0.28, "optB88-vdW": 0.11, "RPBE": 1.01}, "in_rev-vdW-DF2": {"copies_by_their_bonds": {"O to 1 Si": 6, "O to 1 Mo and 1 Si": 4}, "bonds_to_the_slab_Å": {"O–Mo": "2.21 to 2.32", "O–Si": "1.69 to 1.75"}, "to_the_nearest_other_copy_Å": "2.68 to 3.36", "mean_bader_charge_e": -0.81, "work_function_eV": 3.6, "largest_move_of_a_slab_atom_Å": 0.23, "the_last_copy_is_bonded": "O to 1 Mo and 1 Si", "the_last_copy's_wavenumbers_cm-1": "156 192 203 219 342 444 973 1122 1158 1422 1433 1440 2924 3002 3046", "structure_Å": "C -1.44 10.72 2.79; O -2.17 9.93 1.86; C 3.64 2.59 2.47; O 3.14 2.06 1.23; C 2.67 10.36 2.68; O 1.76 11.05 1.82; C 8.89 6.32 2.56; O 9.75 5.45 1.83; C 0.40 7.37 2.48; O 0.88 7.86 1.22; C 3.44 6.27 2.46; O 2.87 6.07 1.15; C 10.30 0.83 2.76; O 10.10 1.80 1.74; C 7.13 3.50 2.55; O 6.30 4.41 1.83; C 6.37 8.58 2.88; O 5.58 8.29 1.73; C 0.52 3.56 2.43; O 1.14 3.83 1.15"}}, {"copies": 12, "per_nm²": 8.9, "each_further_copy_eV": {"rev-vdW-DF2": 0.96, "r²SCAN+rVV10": 0.89, "optB88-vdW": 0.83, "RPBE": 2.37, "range": "1.54 eV, 122% of their mean size (0.13 eV without RPBE)", "signs": "agree"}, "mean_of_all_copies_eV": {"rev-vdW-DF2": 0.36, "r²SCAN+rVV10": 0.38, "optB88-vdW": 0.23, "RPBE": 1.24}, "in_rev-vdW-DF2": {"copies_by_their_bonds": {"O to 1 Mo and 1 Si": 8, "O to 1 Si": 4}, "bonds_to_the_slab_Å": {"O–Mo": "2.21 to 2.34", "O–Si": "1.71 to 1.78"}, "to_the_nearest_other_copy_Å": "2.62 to 3.05", "mean_bader_charge_e": -0.81, "work_function_eV": 3.05, "largest_move_of_a_slab_atom_Å": 0.28, "the_last_copy_is_bonded": "O to 1 Si", "the_last_copy's_wavenumbers_cm-1": "92 138 160 238 286 488 1040 1144 1152 1421 1429 1463 2898 2959 2979", "structure_Å": "C 1.03 3.94 2.53; O 0.98 3.69 1.12; C 7.00 7.40 2.49; O 7.18 8.10 1.25; C 5.65 -1.03 2.85; O 6.00 -0.01 1.93; C 9.62 5.58 3.05; O 9.93 4.94 1.83; C 3.31 1.64 2.44; O 3.29 2.42 1.23; C 8.49 2.14 2.50; O 8.83 2.18 1.12; C 11.57 1.04 2.23; O 10.82 0.44 1.16; C -2.45 9.77 2.95; O -1.59 10.12 1.88; C 0.43 7.30 2.41; O 0.89 7.85 1.17; C 5.08 9.91 2.49; O 4.92 9.42 1.16; C 3.64 6.55 2.22; O 2.82 6.02 1.16; C 5.65 3.85 2.90; O 6.34 4.51 1.86"}}, {"copies": 13, "per_nm²": 9.6, "each_further_copy_eV": {"rev-vdW-DF2": 1.78, "r²SCAN+rVV10": 1.67, "optB88-vdW": 1.68, "RPBE": 3.46, "range": "1.79 eV, 83% of their mean size (0.11 eV without RPBE)", "signs": "agree"}, "mean_of_all_copies_eV": {"rev-vdW-DF2": 0.47, "r²SCAN+rVV10": 0.48, "optB88-vdW": 0.34, "RPBE": 1.41}, "in_rev-vdW-DF2": {"copies_by_their_bonds": {"O to 1 Mo and 1 Si": 8, "O to 1 Si": 4, "O to 1 Mo": 1}, "bonds_to_the_slab_Å": {"O–Mo": "1.99 to 2.29", "O–Si": "1.71 to 1.81"}, "to_the_nearest_other_copy_Å": "2.54 to 3.04", "mean_bader_charge_e": -0.78, "work_function_eV": 3.05, "largest_move_of_a_slab_atom_Å": 0.3, "the_last_copy_is_bonded": "O to 1 Si", "the_last_copy's_wavenumbers_cm-1": "175 216 258 292 350 476 1033 1145 1154 1422 1445 1468 2910 2968 3017", "structure_Å": "C 4.66 4.42 2.53; O 4.97 4.87 1.20; C 10.02 5.11 3.12; O 9.67 5.73 1.91; C 7.08 7.22 2.33; O 7.23 8.02 1.15; C 3.69 1.50 2.29; O 3.41 2.35 1.17; C 1.48 10.35 2.91; O 2.21 11.02 1.90; C 3.34 6.98 2.23; O 2.66 6.24 1.19; C 0.44 0.61 2.24; O -0.28 -0.33 1.48; C 1.14 3.79 2.59; O 1.14 3.71 1.16; C 5.08 9.62 2.48; O 4.91 9.28 1.10; C 0.34 7.24 2.37; O 0.75 7.94 1.20; C -2.32 9.17 2.80; O -1.62 9.91 1.81; C 7.51 3.59 2.35; O 6.79 3.10 1.20; C 9.53 1.46 2.94; O 10.05 2.10 1.78"}}, {"copies": 16, "per_nm²": 11.8, "mean_of_all_copies_eV": {"rev-vdW-DF2": 0.78, "r²SCAN+rVV10": 0.81, "optB88-vdW": 0.63, "RPBE": 1.77}, "in_rev-vdW-DF2": {"copies_by_their_bonds": {"O to 1 Si": 9, "O to 1 Mo and 1 Si": 5, "O to 2 Mo and 1 Si": 2}, "bonds_to_the_slab_Å": {"O–Mo": "2.19 to 2.50", "O–Si": "1.67 to 1.80"}, "to_the_nearest_other_copy_Å": "2.56 to 2.90", "mean_bader_charge_e": -0.81, "work_function_eV": 2.77, "largest_move_of_a_slab_atom_Å": 1.43, "the_last_copy_is_bonded": "O to 1 Si", "the_last_copy's_wavenumbers_cm-1": "197 249 299 327 412 601 1013 1160 1188 1444 1465 1470 2943 3029 3126", "structure_Å": "C 8.49 2.03 3.99; O 8.38 1.59 2.66; C 4.91 4.96 3.91; O 5.02 4.95 2.52; C 1.00 7.98 3.67; O 1.21 8.07 2.29; C -2.88 10.72 3.71; O -2.78 10.92 2.32; C -2.09 8.03 2.50; O -2.93 8.48 1.42; C 5.92 10.55 2.32; O 5.87 11.35 1.11; C 5.40 1.94 2.58; O 4.66 2.55 1.51; C 1.66 5.08 2.54; O 0.88 5.59 1.45; C 6.64 7.70 2.91; O 6.56 7.52 1.51; C 2.79 10.47 2.79; O 2.89 10.52 1.37; C 2.39 2.25 2.95; O 1.74 2.46 1.74; C -1.50 5.15 2.90; O -2.09 5.59 1.72; C 7.58 4.31 2.08; O 6.82 3.84 0.95; C 3.75 7.37 1.82; O 2.98 6.96 0.66; C -0.19 10.47 1.67; O -0.97 9.94 0.58; C -0.70 1.95 2.82; O -1.39 2.53 1.71"}}, {"copies": 17, "per_nm²": 12.6, "mean_of_all_copies_eV": {"rev-vdW-DF2": 0.9, "r²SCAN+rVV10": 0.91, "optB88-vdW": 0.75, "RPBE": 1.93}, "in_rev-vdW-DF2": {"copies_by_their_bonds": {"O to 1 Si": 7, "O to 1 Mo and 1 Si": 6, "O to 2 Mo and 1 Si": 3, "O to 1 Mo": 1}, "bonds_to_the_slab_Å": {"O–Mo": "2.02 to 2.52", "O–Si": "1.68 to 1.85"}, "to_the_nearest_other_copy_Å": "2.42 to 2.86", "mean_bader_charge_e": -0.8, "work_function_eV": 2.56, "largest_move_of_a_slab_atom_Å": 1.75, "the_last_copy_is_bonded": "O to 2 Mo and 1 Si", "the_last_copy's_wavenumbers_cm-1": "249 279 324 477 519 555 1011 1131 1181 1392 1481 1483 3022 3147 3262", "structure_Å": "C 2.71 5.35 2.32; O 2.25 5.80 1.03; C 6.02 10.27 2.15; O 6.17 9.72 0.83; C 1.54 7.57 3.86; O 1.29 7.77 2.49; C 5.67 4.29 3.08; O 5.49 4.72 1.75; C -0.69 10.04 3.58; O -0.68 9.98 2.18; C 8.64 8.55 2.87; O 8.95 8.79 1.50; C 8.50 5.13 1.78; O 9.10 6.24 1.13; C 7.86 2.15 2.67; O 7.21 2.42 1.47; C 4.60 1.44 2.20; O 4.70 0.78 0.95; C -1.62 6.57 4.26; O -1.15 6.94 2.99; C 2.04 2.68 3.25; O 1.77 2.88 1.89; C -0.51 4.31 2.59; O -0.53 5.03 1.36; C 10.67 1.54 3.22; O 10.54 1.79 1.85; C -2.78 11.58 1.67; O -2.51 10.90 0.43; C 2.67 10.52 2.61; O 3.06 10.88 1.27; C 6.02 7.24 3.28; O 6.45 7.41 1.96; C 3.82 8.07 1.54; O 2.89 8.17 0.47"}}, {"copies": 18, "per_nm²": 13.3, "mean_of_all_copies_eV": {"rev-vdW-DF2": 1.05, "r²SCAN+rVV10": 1.07, "optB88-vdW": 0.9, "RPBE": 2.12}, "in_rev-vdW-DF2": {"copies_by_their_bonds": {"O to 1 Si": 8, "O to 1 Mo and 1 Si": 6, "O to 2 Mo and 1 Si": 4}, "bonds_to_the_slab_Å": {"O–Mo": "2.13 to 2.48", "O–Si": "1.70 to 1.89"}, "to_the_nearest_other_copy_Å": "2.41 to 2.84", "mean_bader_charge_e": -0.8, "work_function_eV": 2.51, "largest_move_of_a_slab_atom_Å": 1.58, "the_last_copy_is_bonded": "O to 1 Mo and 1 Si", "the_last_copy's_wavenumbers_cm-1": "256 326 342 420 500 627 1064 1143 1163 1415 1468 1480 2965 3013 3252", "structure_Å": "C 9.52 0.53 4.11; O 9.27 0.16 2.79; C 6.57 4.43 3.45; O 6.87 4.26 2.10; C 9.60 4.86 3.90; O 9.32 5.25 2.60; C 9.98 2.95 1.54; O 9.69 2.20 0.36; C 3.14 9.59 1.73; O 2.55 10.25 0.60; C 3.67 3.83 2.09; O 3.23 3.37 0.80; C 5.26 6.29 1.64; O 5.23 5.42 0.51; C 7.74 11.27 2.27; O 7.07 11.66 1.10; C 0.88 9.56 3.58; O 0.57 9.77 2.22; C 8.30 7.59 2.79; O 8.45 7.17 1.43; C 1.49 1.87 3.60; O 1.92 1.68 2.27; C 5.59 8.66 3.19; O 6.05 8.87 1.88; C -0.63 7.02 2.12; O -1.05 6.27 0.94; C 2.50 6.79 3.24; O 2.46 6.70 1.85; C 0.70 4.33 2.28; O 0.70 3.61 1.04; C -1.95 9.89 3.15; O -2.11 9.55 1.81; C 4.57 1.08 3.00; O 4.81 0.96 1.59; C 7.26 1.66 2.67; O 7.68 1.33 1.37"}}, {"copies": 19, "per_nm²": 14.0, "mean_of_all_copies_eV": {"rev-vdW-DF2": 1.28, "r²SCAN+rVV10": 1.3, "optB88-vdW": 1.15, "RPBE": 2.4}, "in_rev-vdW-DF2": {"copies_by_their_bonds": {"O to 1 Si": 7, "O to 2 Mo and 1 Si": 6, "O to 1 Mo and 1 Si": 6}, "bonds_to_the_slab_Å": {"O–Mo": "2.14 to 2.54", "O–Si": "1.68 to 1.95"}, "to_the_nearest_other_copy_Å": "2.36 to 2.60", "mean_bader_charge_e": -0.8, "work_function_eV": 2.39, "largest_move_of_a_slab_atom_Å": 1.26, "the_last_copy_is_bonded": "O to 1 Mo and 1 Si", "the_last_copy's_wavenumbers_cm-1": "241 299 317 399 455 514 1018 1074 1177 1410 1452 1505 2981 3189 3348", "structure_Å": "C 2.52 11.00 3.57; O 2.63 11.51 2.27; C -0.24 1.14 1.84; O -0.65 1.16 0.47; C 8.76 2.24 2.67; O 8.95 2.31 1.26; C 7.44 8.81 2.34; O 7.08 8.94 0.95; C 4.95 7.56 3.25; O 5.01 7.64 1.85; C 2.74 8.86 1.48; O 2.56 7.84 0.50; C 6.79 4.29 3.91; O 6.75 3.92 2.58; C 4.94 2.15 3.06; O 5.04 2.38 1.66; C -2.29 10.43 3.15; O -2.49 10.32 1.78; C 0.06 10.97 1.57; O 0.82 11.29 0.40; C -1.85 4.73 3.46; O -1.94 4.56 2.07; C 0.68 4.07 2.34; O 0.66 3.49 1.05; C 2.14 2.13 3.53; O 2.46 2.11 2.16; C 0.27 8.37 3.00; O 0.28 7.96 1.62; C -2.05 7.18 2.18; O -2.14 6.83 0.80; C 7.36 5.99 1.45; O 6.97 5.23 0.32; C 1.87 6.12 4.00; O 1.92 6.53 2.68; C 4.07 4.90 2.27; O 4.77 4.79 1.05; C 5.22 10.76 2.58; O 5.42 11.05 1.21"}}], "denser_layers": "The search stopped once further copies bound over 3.5 eV more weakly than a lone one on PET-MAD. ", "lower_structures": ["In rev-vdW-DF2, with 17 in the cell, a start in which one of the slab's atoms left its site ended 0.28 eV a cell lower, so that layer is at best metastable.", "In rev-vdW-DF2, with 18 in the cell, a start in which one of the slab's atoms left its site ended 1.01 eV a cell lower, so that layer is at best metastable.", "In rev-vdW-DF2, with 19 in the cell, a start in which one of the slab's atoms left its site ended 0.92 eV a cell lower, so that layer is at best metastable."], "whether_the_methods_agree_on_further_copies": {"margin_eV": 0.05, "on_each_member's_sign": {"agree": 6, "disagree": 0}, "on_each_pair's_order": {"agree": 10, "disagree": 2, "too_close_to_tell": 3}}, "doubts": ["Some of these results are doubtful; see the notes after them."], "notes_on_the_results": {"doubts": ["With 16, 17, 18, 19 in the cell, atoms of the slab move by up to 1.8 Å, which the listed structures don't show. So those energies include a lifting of atoms or a rebuilding of the face, which wasn't searched for itself. They can lie several eV a cell above the lowest, so no further copy's energy is listed between such a row and the next."]}, "run_times": ["a search for a fragment's layers with the learned potential PET-MAD (172 atoms): 8,724 s on 16 vCPUs (AMD EPYC).", "anneals by molecular dynamics, and relaxations with a learned potential, and not DFT, 10 runs (77 to 167 atoms): 95 to 135 s each on one shared H100.", "relaxations with a learned potential, and not DFT, 10 runs (77 to 167 atoms): 1 to 4 s each on one shared H100.", "rev-vdW-DF2 relaxation of a slab in our DFT code, 42 runs (72 to 167 atoms): 31 to 622 s each on 16 vCPUs (AMD EPYC).", "rev-vdW-DF2 single point on a slab in our DFT code, with a search for lower electronic states, 12 runs (72 to 167 atoms): 15 to 687 s each on 16 vCPUs (AMD EPYC).", "r²SCAN+rVV10 single point on a slab in our DFT code, with a search for lower electronic states, 11 runs (72 to 167 atoms): 108 to 338 s each on 16 vCPUs (AMD EPYC, Intel Xeon).", "optB88-vdW single point on a slab in our DFT code, with a search for lower electronic states, 11 runs (72 to 167 atoms): 43 to 113 s each on 16 vCPUs (AMD EPYC).", "RPBE single point on a slab in our DFT code, with a search for lower electronic states, 11 runs (72 to 167 atoms): 35 to 89 s each on 16 vCPUs (AMD EPYC).", "rev-vdW-DF2 force constants of an adsorbate by finite differences in our DFT code, 10 runs (77 to 167 atoms): 674 to 971 s each on 16 vCPUs (AMD EPYC)."]}